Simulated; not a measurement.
{"formula": "Sc", "space_group": "P6_3/mmc", "property": "the elastic constants, and the bulk, shear and Young's moduli", "method": {"name": "small strains, starting from the crystal as relaxed in r²SCAN+rVV10", "program": "our DFT code", "run_in": "r²SCAN+rVV10", "as_run": ["Our DFT code strained the relaxed crystal, in r²SCAN+rVV10."], "in_general": "The cell is strained slightly along each independent direction, its atoms are relaxed, and the elastic constants are read from the stresses, in the ground state's own method and magnetic order. The moduli are Hill's means for a dense polycrystal at 0 K. They say how a perfect crystal gives at first, and nothing of when it yields or breaks. Our DFT code, VASP or ABINIT gives the forces and stresses, and our own scripts fit the constants to them. Outside our DFT code they also relax the atoms, and they correct VASP's stress for its cutoff."}, "notes": ["Our DFT code strained the relaxed crystal, in r²SCAN+rVV10."], "values": {"bulk_modulus_in_GPa": 58, "shear_modulus_in_GPa": 38, "Young's_modulus_in_GPa": 93}, "structure": {"cell": {"a": 3.278, "c": 5.316}, "sites": [["Sc", "2c", "1/3", "2/3", 0.25]], "relaxed_in": "r²SCAN+rVV10", "starting_structure": "a measured one from the Crystallography Open Database"}, "notes_on_the_results": {"notes": ["Elastic constants in GPa (atoms relaxed under strains of about 2%, x along a and y in the plane of a and b): C₁₁ = 111, C₁₂ = 44.3, C₁₃ = 21.6, C₃₃ = 126, C₄₄ = 35.9.", "A polycrystal, by Hill's mean: bulk modulus 58.1 GPa, shear modulus 37.7 GPa, Young's modulus 93.1 GPa, Poisson's ratio 0.23."]}, "run_times": {"this_calculation": ["Our DFT code, r²SCAN+rVV10 relaxation in a fixed cell for the elastic constants, 5 runs (2 atoms, 10,000 k-points, spin-polarised): from 10 s (1 step) to 2.0 min (5 steps) on 16 vCPUs (AMD EPYC), summing to 4.2 min."]}}